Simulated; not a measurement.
{"material": "amorphous SiO₂/largely crystalline HfO₂ with an oxide layer of 50% P and 50% V, at 10.9×10¹⁴ cations/cm²", "family": "thinner and thicker dipole layers between amorphous silica and largely crystalline hafnia", "design": {"dopant": "P", "codopant": "V", "share": 50, "cations": 12}, "added_cations_1e14_per_cm2": {"P": 5.44, "V": 5.44}, "method": "Learned potentials made this structure. NEP89 quenched the two films, and PET-MAD relaxed them, and then, with every mass set to 25 u, melted the middle of the stack at 5000 K, held it at 3200 K for 4.5 ps, cooled it to 1400 K in 9 ps and then to 100 K, and relaxed it. r²SCAN at 500 eV (PAW, Γ point, dipole correction) then relaxed it for up to 12 steps, towards 0.12 eV/Å. Atoms tagged 0 stayed where the potentials put them, and those tagged 2 moved as one body. The undoped stacks' and crystalline oxides' values were calculated beforehand in the DFT code, with the same PAW files. A threshold shift is the vacuum step of a blank, which is the same stack with a layer of HfO₂, less this stack's. In trials with P alone, at eight cations a cell, no chain of bonds joined the silica to the hafnia in 3 of 16 cells. The shift of such a cell is that of two separate faces with the oxide between them, and not of a bonded gate stack. The blank's layer has as many cations as this one. What HSE06 adds to the blank is taken from a blank with eight. No cell was tested for whether bonds still join the silica to the hafnia.", "check_against_measurements": "At this dose the method failed its check. With La, Al and Y, mean shifts from the blank were 0.37 V off, where predicting no shift gives 0.29, though the three came out in the measured order. From the stack with no layer, which wasn't the check's zero, they were 0.20 V off. The measured values were interpolated or scaled from other doses, and the other elements and quantities are unchecked at this one. No measured shift was compared for P. No measured shift was compared for V.", "limits": "There is no silicon channel, gate metal or fixed charge, and the layer was put at the interface by hand. The potentials have no explicit long-range electrostatics. PET-MAD's energies favour large dipoles more than r²SCAN's do, so it probably exaggerates differences between layers. The slab's free faces can set its gap. The melt's height is fixed by an assumed volume for each oxide, which the added thickness mostly repeats.", "note": "This is one small glass. Its step scatters from glass to glass by 0.6 to 1.2 V, depending on the layer, so only the mean of many is a prediction. A state's shares are as the DFT code divides it among the atoms, and another division would give other shares.", "zero_of_the_shifts": "The blank only adds HfO₂ to HfO₂, which should shift nothing, yet its vacuum step lies 0.41 ± 0.05 V from that of the stack with no layer, for an unknown cause. So the zero of these shifts is unsure by about that much, and those from the blank were mostly more negative than the measured ones.", "r2SCAN": {"vacuum_step_hafnia_less_silica_eV": -1.227, "slab_gap_eV": 1.176, "highest_filled_state_shares": {"Si": 0.0, "O": 0.95, "Hf": 0.05, "P": 0.0, "V": 0.0}, "lowest_empty_state_shares": {"Si": 0.01, "O": 0.25, "Hf": 0.01, "P": 0.0, "V": 0.73}, "threshold_shift_V": -0.849, "largest_force_left_eV_per_angstrom": 0.096, "dopants": {"P": {"effective_coordination_number": 3.93, "oxygen_bond_angstrom": 1.533, "share_of_its_oxygens_on_Si": 0.26, "share_of_its_oxygens_on_Hf": 0.48}, "V": {"effective_coordination_number": 3.74, "oxygen_bond_angstrom": 1.718, "share_of_its_oxygens_on_Si": 0.12, "share_of_its_oxygens_on_Hf": 0.5}}, "Si_O_Si_bridges": 44, "oxygens_on_one_Si": 9, "O_O_bonds": 0}, "structure_from_the_learned_potentials": {"cell_angstrom": [10.5, 10.5, 32.0], "elements": "Si Si Si O O Si O Si O O O O O Si O Si O Si O O O Si O O Si O O O O O Si Si Si O Si Si O Si O O O O Si O Si O O O O O Si Si O O O Si Si O O O Si O O Si O O O O O O O O Hf O O O Hf O O O O O O O O O O O Hf Hf O O O O Hf O Hf Hf Hf Hf Hf O O O O Hf O Hf O Hf Hf O O O O Hf O O Hf O Hf Hf Hf O O Hf Hf O Hf Hf O O O O Hf O O O O O O O O O O O O O O O O O P V O O O O V O P O O O O P O O P V V O O O O V O O O O O O O V P P", "tags": "100000100111101010100010000011111100110000011010001111111110111101101000122212212212222111111221112121211212122211211122211221112212212111221221111111111111111111111111111111111111111111", "positions_angstrom": [[4.259, 5.688, 11.791], [4.351, 6.326, 8.861], [2.448, 8.462, 8.013], [2.838, 4.144, 6.172], [7.627, 9.33, 5.315], [5.653, 1.527, 7.762], [5.041, 0.864, 9.073], [7.677, 0.293, 6.009], [6.146, 0.677, 6.443], [10.21, 1.195, 16.663], [4.356, 9.804, 10.952], [3.751, 6.11, 10.338], [3.411, 6.904, 12.632], [7.079, 5.138, 6.115], [6.537, 10.394, 12.471], [1.261, 4.443, 6.422], [1.463, 4.105, 10.738], [0.442, 7.311, 6.363], [2.704, 1.162, 10.366], [1.574, 8.473, 6.629], [0.241, 3.421, 5.621], [9.214, 2.897, 5.938], [8.221, 5.479, 12.519], [8.537, 1.519, 5.278], [8.112, 7.9, 5.945], [5.745, 7.101, 8.703], [7.882, 7.853, 7.566], [10.353, 6.924, 7.814], [9.68, 3.892, 10.205], [7.827, 9.133, 14.396], [0.055, 7.607, 9.294], [9.654, 10.181, 10.529], [7.345, 6.477, 11.597], [0.212, 6.235, 10.111], [7.291, 6.694, 8.555], [4.309, 4.074, 6.851], [6.839, 10.046, 17.894], [7.76, 9.384, 12.772], [3.362, 9.729, 8.36], [4.557, 2.524, 7.163], [8.149, 4.062, 5.553], [8.451, 0.153, 7.427], [8.473, 1.536, 8.295], [9.47, 8.703, 9.788], [3.738, 0.146, 9.674], [7.405, 5.312, 7.707], [1.482, 8.336, 9.279], [3.285, 7.091, 7.927], [7.002, 2.208, 8.365], [9.685, 7.836, 5.51], [4.954, 10.41, 12.321], [0.132, 3.479, 11.522], [7.829, 6.439, 10.051], [4.052, 4.207, 12.362], [8.998, 5.222, 14.864], [1.834, 10.049, 14.349], [1.512, 1.042, 11.585], [8.93, 0.908, 9.726], [1.851, 10.432, 12.83], [4.376, 4.826, 8.286], [3.638, 2.754, 13.021], [5.833, 5.976, 11.82], [0.07, 1.906, 11.724], [0.476, 4.719, 9.568], [0.984, 4.418, 8.042], [0.717, 10.375, 10.67], [4.571, 1.425, 12.705], [9.368, 2.627, 7.535], [9.024, 10.007, 12.034], [7.318, 6.586, 5.38], [1.026, 5.926, 5.785], [5.529, 4.662, 5.925], [6.806, 6.026, 22.566], [3.883, 6.363, 24.899], [6.37, 1.116, 26.658], [3.883, 9.862, 24.901], [10.007, 0.864, 21.107], [6.412, 6.363, 24.701], [1.165, 6.359, 24.722], [8.48, 2.284, 21.512], [6.369, 4.614, 26.656], [3.57, 1.109, 26.719], [3.122, 0.934, 19.485], [8.81, 8.11, 26.722], [1.124, 4.609, 26.678], [6.37, 8.119, 26.651], [9.139, 2.856, 24.907], [8.474, 1.656, 19.185], [6.698, 9.799, 22.538], [7.94, 5.183, 16.558], [10.369, 7.85, 23.102], [0.324, 9.406, 20.632], [0.685, 1.091, 19.395], [6.412, 9.87, 24.697], [2.421, 6.36, 26.302], [4.997, 8.358, 22.758], [1.445, 6.396, 22.697], [2.074, 2.723, 19.258], [10.257, 1.107, 25.202], [9.405, 8.075, 21.475], [7.662, 9.861, 26.286], [0.981, 9.665, 17.476], [1.166, 9.861, 24.721], [3.317, 9.494, 21.167], [2.886, 1.554, 22.339], [2.421, 2.858, 26.302], [8.561, 6.215, 18.072], [10.254, 4.607, 25.204], [8.512, 10.041, 21.587], [7.662, 6.36, 26.289], [2.421, 9.86, 26.302], [9.139, 9.858, 24.905], [0.267, 6.355, 21.072], [4.825, 1.605, 16.727], [6.414, 2.859, 24.699], [1.546, 2.879, 22.729], [0.618, 3.184, 20.887], [5.439, 0.849, 22.859], [7.662, 2.857, 26.288], [3.57, 8.11, 26.718], [5.001, 4.612, 25.182], [4.396, 1.21, 21.134], [4.105, 4.941, 21.157], [1.167, 2.854, 24.72], [3.885, 2.861, 24.903], [9.559, 4.698, 21.335], [1.917, 9.772, 19.37], [8.145, 4.706, 22.698], [5.0, 8.114, 25.18], [5.002, 1.112, 25.182], [6.408, 7.606, 19.0], [1.126, 8.111, 26.679], [8.808, 4.607, 26.72], [8.08, 4.013, 19.859], [10.255, 8.11, 25.204], [0.153, 4.646, 23.085], [0.132, 1.311, 22.888], [7.581, 7.945, 22.613], [1.126, 1.112, 26.679], [8.812, 1.106, 26.72], [7.177, 0.765, 15.631], [9.14, 6.359, 24.91], [3.568, 4.611, 26.717], [2.532, 8.127, 23.161], [4.5, 9.144, 13.385], [10.274, 4.248, 12.938], [2.357, 8.443, 14.376], [8.337, 6.417, 20.719], [3.735, 3.003, 14.638], [2.196, 2.342, 12.542], [8.384, 3.228, 16.911], [4.251, 9.344, 18.506], [10.426, 10.157, 16.524], [9.508, 2.374, 17.816], [2.569, 4.696, 22.461], [10.263, 6.804, 13.322], [0.345, 9.94, 15.046], [6.397, 6.256, 15.8], [7.118, 6.029, 19.216], [6.218, 2.252, 20.306], [3.581, 8.295, 22.086], [5.859, 10.023, 20.609], [3.431, 6.958, 21.297], [5.723, 8.644, 16.105], [9.075, 9.476, 16.729], [3.639, 7.929, 13.729], [4.328, 6.782, 17.208], [2.464, 2.662, 17.286], [9.526, 5.547, 13.42], [2.677, 6.368, 18.136], [3.448, 1.944, 16.042], [5.95, 5.663, 20.663], [0.115, 3.466, 18.272], [4.368, 7.034, 14.768], [6.415, 5.002, 18.1], [7.355, 9.768, 16.001], [2.166, 7.772, 18.958], [3.76, 3.098, 20.484], [1.59, 6.002, 17.053], [5.137, 4.891, 22.933], [2.739, 0.43, 15.341], [2.799, 5.015, 19.274], [7.381, 7.966, 12.138], [5.798, 9.295, 18.982], [7.67, 2.571, 20.24], [5.247, 7.209, 16.082]]}, "structure_after_r2SCAN": {"cell_angstrom": [10.5, 10.5, 32.0], "elements": "Si Si Si O O Si O Si O O O O O Si O Si O Si O O O Si O O Si O O O O O Si Si Si O Si Si O Si O O O O Si O Si O O O O O Si Si O O O Si Si O O O Si O O Si O O O O O O O O Hf O O O Hf O O O O O O O O O O O Hf Hf O O O O Hf O Hf Hf Hf Hf Hf O O O O Hf O Hf O Hf Hf O O O O Hf O O Hf O Hf Hf Hf O O Hf Hf O Hf Hf O O O O Hf O O O O O O O O O O O O O O O O O P V O O O O V O P O O O O P O O P V V O O O O V O O O O O O O V P P", "tags": "100000100111101010100010000011111100110000011010001111111110111101101000122212212212222111111221112121211212122211211122211221112212212111221221111111111111111111111111111111111111111111", "positions_angstrom": [[4.41, 5.624, 11.764], [4.351, 6.326, 8.861], [2.448, 8.462, 8.013], [2.838, 4.144, 6.172], [7.627, 9.33, 5.315], [5.653, 1.527, 7.762], [5.104, 0.82, 9.066], [7.677, 0.293, 6.009], [6.146, 0.677, 6.443], [10.694, 1.229, 16.588], [4.494, 9.713, 10.895], [3.833, 6.134, 10.369], [3.618, 6.774, 12.728], [7.079, 5.138, 6.115], [6.717, 10.323, 12.426], [1.261, 4.443, 6.422], [1.554, 4.052, 10.687], [0.442, 7.311, 6.363], [2.839, 1.126, 10.389], [1.574, 8.473, 6.629], [0.241, 3.421, 5.621], [9.214, 2.897, 5.938], [8.398, 5.439, 12.48], [8.537, 1.519, 5.278], [8.112, 7.9, 5.945], [5.745, 7.101, 8.703], [7.882, 7.853, 7.566], [10.353, 6.924, 7.814], [9.75, 3.842, 10.232], [8.103, 9.15, 14.388], [0.08, 7.579, 9.296], [9.738, 10.189, 10.482], [7.483, 6.435, 11.592], [0.239, 6.203, 10.108], [7.291, 6.694, 8.555], [4.309, 4.074, 6.851], [7.17, 10.238, 17.789], [7.954, 9.34, 12.76], [3.362, 9.729, 8.36], [4.557, 2.524, 7.163], [8.149, 4.062, 5.553], [8.451, 0.153, 7.427], [8.473, 1.536, 8.295], [9.52, 8.707, 9.769], [3.821, 0.09, 9.668], [7.405, 5.312, 7.707], [1.51, 8.298, 9.293], [3.285, 7.091, 7.927], [7.002, 2.208, 8.365], [9.685, 7.836, 5.51], [5.139, 10.329, 12.238], [0.248, 3.431, 11.505], [7.89, 6.446, 10.028], [4.197, 4.106, 12.209], [9.259, 5.23, 14.807], [2.07, 9.979, 14.257], [1.63, 0.992, 11.565], [8.963, 0.913, 9.723], [1.977, 10.301, 12.725], [4.376, 4.826, 8.286], [3.823, 2.673, 12.914], [5.98, 5.911, 11.819], [0.205, 1.871, 11.774], [0.517, 4.692, 9.57], [0.984, 4.418, 8.042], [0.802, 10.425, 10.557], [4.749, 1.347, 12.587], [9.368, 2.627, 7.535], [9.201, 9.98, 12.017], [7.318, 6.586, 5.38], [1.026, 5.926, 5.785], [5.529, 4.662, 5.925], [7.349, 6.131, 22.489], [4.463, 6.421, 24.808], [6.95, 1.175, 26.567], [4.463, 9.921, 24.81], [10.535, 0.96, 21.001], [6.993, 6.422, 24.61], [1.746, 6.417, 24.631], [9.006, 2.385, 21.494], [6.95, 4.672, 26.564], [4.151, 1.167, 26.628], [3.628, 0.993, 19.431], [9.39, 8.169, 26.63], [1.705, 4.668, 26.587], [6.95, 8.178, 26.56], [9.72, 2.914, 24.816], [9.051, 1.724, 19.189], [7.248, 9.867, 22.452], [8.291, 5.173, 16.534], [10.938, 7.915, 22.999], [0.869, 9.5, 20.559], [1.192, 1.163, 19.252], [6.992, 9.928, 24.606], [3.002, 6.418, 26.211], [5.56, 8.396, 22.639], [2.002, 6.458, 22.61], [2.614, 2.788, 19.168], [10.838, 1.166, 25.11], [9.962, 8.159, 21.39], [8.243, 9.919, 26.195], [1.376, 9.663, 17.415], [1.747, 9.919, 24.63], [3.842, 9.539, 21.099], [3.444, 1.62, 22.285], [3.002, 2.917, 26.21], [9.032, 6.245, 17.948], [10.835, 4.666, 25.113], [9.047, 10.13, 21.484], [8.243, 6.419, 26.197], [3.002, 9.918, 26.211], [9.719, 9.917, 24.814], [0.809, 6.413, 20.982], [5.221, 1.416, 16.42], [6.995, 2.917, 24.608], [2.084, 2.931, 22.645], [1.136, 3.215, 20.798], [5.998, 0.905, 22.765], [8.243, 2.915, 26.197], [4.15, 8.168, 26.627], [5.581, 4.671, 25.091], [4.921, 1.272, 21.061], [4.652, 4.991, 21.097], [1.747, 2.912, 24.628], [4.466, 2.92, 24.812], [10.11, 4.769, 21.249], [2.426, 9.819, 19.269], [8.702, 4.838, 22.607], [5.58, 8.172, 25.089], [5.582, 1.171, 25.09], [6.971, 7.735, 18.9], [1.706, 8.17, 26.588], [9.389, 4.665, 26.628], [8.596, 4.088, 19.803], [10.836, 8.169, 25.113], [0.709, 4.707, 22.985], [0.68, 1.371, 22.786], [8.159, 8.029, 22.534], [1.706, 1.17, 26.588], [9.392, 1.165, 26.629], [7.693, 0.883, 15.526], [9.72, 6.418, 24.818], [4.149, 4.67, 26.626], [3.106, 8.176, 23.112], [4.708, 9.075, 13.32], [10.47, 4.245, 12.906], [2.607, 8.388, 14.371], [8.878, 6.51, 20.595], [4.04, 2.966, 14.514], [2.348, 2.242, 12.574], [8.876, 3.244, 16.95], [4.66, 9.376, 18.478], [10.805, 10.177, 16.496], [10.065, 2.41, 17.788], [3.114, 4.744, 22.373], [10.43, 6.818, 13.208], [0.618, 9.884, 15.009], [6.782, 6.309, 15.758], [7.642, 6.143, 19.161], [6.763, 2.308, 20.244], [4.121, 8.344, 22.009], [6.376, 10.072, 20.504], [3.939, 7.003, 21.22], [6.098, 8.707, 16.086], [9.425, 9.57, 16.755], [3.894, 7.86, 13.747], [4.79, 6.837, 17.241], [2.985, 2.631, 17.199], [9.72, 5.549, 13.349], [3.138, 6.405, 18.089], [3.81, 1.868, 15.88], [6.465, 5.812, 20.589], [0.659, 3.537, 18.195], [4.689, 7.069, 14.81], [6.865, 5.076, 18.096], [7.743, 9.892, 15.969], [2.6, 7.803, 18.904], [4.315, 3.157, 20.4], [2.117, 6.046, 16.943], [5.698, 4.945, 22.837], [2.997, 0.415, 15.175], [3.266, 5.025, 19.193], [7.543, 7.905, 12.188], [6.238, 9.371, 18.89], [8.21, 2.652, 20.212], [5.649, 7.27, 16.066]]}, "run_times": ["melt and quench of 2 cells with the learned potential PET-MAD, 64 runs (186 atoms): 2,482 to 6,458 s each on 4 vCPUs (AMD EPYC, Intel Xeon).", "r²SCAN relaxation, 127 runs (186 atoms): 178 to 1,046 s each on 16 vCPUs (AMD EPYC, Intel Xeon).", "HSE06 single point, 4 runs (186 atoms): 775 to 1,343 s each on 16 vCPUs (AMD EPYC, Intel Xeon)."]}